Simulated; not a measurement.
{"material": "amorphous In₉₁Sn₉ oxide", "family": "amorphous oxide semiconductors", "design": {"base": "In", "second": "Sn", "second_percent": 9, "third": null, "third_percent": 0, "fourth": null, "fourth_percent": 0}, "nominal_atomic_percent": {"In": 35.76, "O": 60.71, "Sn": 3.54}, "method": "The learned potential PET-MAD-S 1.6 cooled 6 melts of about 100 atoms (starting temperature 3300 to 3700 K) at 75 to 660 K/ps, with its pressure corrected to DFT's, to 45% of their starting temperature, and then to 300 K in a few ps. r²SCAN+rVV10 then relaxed each glass's atoms and volume at 0 K. Springs kept the hot anions from pairing. So fast a quench leaves more disorder than a real glass has, and the composition may really crystallise or unmix. VASP then calculated the cells in r²SCAN+rVV10 at one k-point, without spin. A cell counts as relaxed if no force is over 0.15 eV/Å. A learned potential proposes how the ions follow a strain or a field, and directions in which it slides are pinned. That can leave one cell's modulus a fifth too high. The moduli are Voigt's averages, an upper bound. Neighbours are counted within 1.32 times the cation's usual distance to its three nearest anions, and their means are over the cations. The mean bond length averages each kind of bond's median. The formation energy is from the elements' crystals and molecules, whose runs had their own cutoff and k-meshes, with no correction. The electrons' responses are plain r²SCAN's. ε∞ is from our DFT code, by perturbation theory on a 3×3×3 mesh, with the cells as VASP had relaxed them. The ions' part of κ is VASP's, with Born charges from a finite field at one k-point. The spectrum is VASP's, of independent electrons on a 3×3×3 mesh, with the empty bands raised by HSE06's shift. Tauc's line is fitted where α is 30,000 to 200,000 per cm, and no gap is given where it ends well below the cells' lowest transitions. The index is at 633 nm, from our DFT code's ε∞, with that spectrum's dispersion.", "check_against_measurements": {"summary": "Against measurements on dense films and bulk glasses of oxides and oxynitrides, this method's mean error, and its root-mean-square error in a change, were: density 1% low and 5% (45 cases); Young's modulus 18% low and 21% (29 cases); index 1% high and 3% (34 cases); dielectric constant κ 3% low and 37% (76 cases); Tauc gap 13% low and 23% (31 cases, and 1 with no value). Over amorphous materials of all sorts, they were 1% high and 2% for 50 bond lengths, and 1% high and 13% for 53 coordination numbers. No formation energy or thermal conductivity was compared. Those cases had ε∞ from VASP's finite field at one k-point, so the index and κ with our DFT code's ε∞ haven't been compared with measurements.", "properties": {"density": {"bar": "met", "least_change_taken_as_resolved": "12%"}, "Young's modulus": {"bar": "missed, with an error in a change of 21% (23% among films), against a bar of 11% and 64% for predicting no change", "least_change_taken_as_resolved": "26%"}, "refractive index": {"bar": "missed, with an error in a change of 4.1% among films, against a bar of 3.5% and 19% for predicting no change", "least_change_taken_as_resolved": "7%"}, "dielectric constant κ": {"bar": "missed, with an error in a change of 37% (45% among films), against a bar of 15% and 90% for predicting no change", "least_change_taken_as_resolved": "57%"}, "mean bond length": {"bar": "missed, with an error in a change of 2.7% among films, against a bar of 2% and 22% for predicting no change", "least_change_taken_as_resolved": "4%"}, "mean coordination number": {"bar": "missed, with an error in a change of 13% (15% among films), against a bar of 10% and 69% for predicting no change", "least_change_taken_as_resolved": "17%"}}}, "density_g_per_cm3": {"mean": 6.894, "standard_error": 0.033, "cells": 6}, "youngs_modulus_gpa": {"mean": 113.656, "standard_error": 3.628, "cells": 6}, "refractive_index": {"mean": 2.217, "standard_error": 0.009, "cells": 4}, "static_dielectric_constant": {"mean": 15.787, "standard_error": 0.359, "cells": 4}, "mean_coordination": {"mean": 5.662, "standard_error": 0.018, "cells": 6}, "mean_bond_length_angstrom": {"mean": 2.152, "standard_error": 0.002, "cells": 6}, "formation_energy_ev_per_atom": {"mean": -1.778, "standard_error": 0.006, "cells": 6}, "reuss_lower_bound_on_youngs_modulus_gpa": 102.249, "neighbours": {"In": {"O": {"number": 5.653, "median_distance_angstrom": 2.16}}, "O": {"In": {"number": 3.336, "median_distance_angstrom": 2.16}, "Sn": {"number": 0.331, "median_distance_angstrom": 2.066}}, "Sn": {"O": {"number": 5.762, "median_distance_angstrom": 2.066}}}, "notes_on_the_results": {"remarks": ["3 of the 6 melts showed Bragg peaks at first, and ended amorphous only when cooled again, faster.", "HSE06's highest filled and lowest empty levels at Γ, which may be a defect's, lie 2.19, 2.09, 2.05, 2.11 eV apart in the cells. It puts the six levels on each side of the gap 1.06 eV further apart, on average, than r²SCAN does.", "No Tauc gap is given, since the fitted line ends below the cells' lowest transitions.", "The cells' own indices are 2.192, 2.230, 2.216, 2.229, and those cells' mean density is 6.934 g/cm³."]}, "run_times": ["melt and quench on the learned potential PET-MAD-S 1.6, 3 runs (102 atoms): 4,280 to 5,942 s each on 16 vCPUs (AMD EPYC, Intel Xeon).", "r²SCAN response to a field in our DFT code, 4 runs (99 to 102 atoms): 28 to 35 s each on one H100."]}